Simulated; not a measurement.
{"title": "Selective deposition: MoO₂Cl₂ [dichlorodioxomolybdenum] on a layer of the inhibitor hexyne [3-hexyne] on bare W(110)", "layer": {"each_molecule_binds_by": "hexyne → C₆H₉* + ½ H₂", "molecules_in_the_full_cell": 5, "molecules_per_nm2": 3.4, "note": "The layer is taken as given here, whether or not it would form and last at a process's temperature."}, "notation": "A star marks what is bound to the surface, and an inhibitor's group is written as its formula in square brackets.", "series": [{"series": "Selective deposition: MoO₂Cl₂ [dichlorodioxomolybdenum] on a layer of hexyne [3-hexyne] on each surface", "what_changes": "the surface"}, {"series": "Selective deposition: each precursor on a layer of hexyne [3-hexyne] on bare W(110)", "what_changes": "the precursor"}, {"series": "Selective deposition: MoO₂Cl₂ [dichlorodioxomolybdenum] on a layer of each inhibitor on bare W(110)", "what_changes": "the inhibitor"}], "method": {"slab": "The slab was cut from the bulk crystal, with 4 atomic layers. The lowest 2 are held at the bulk's places. Its pattern was then repeated in a wider cell. Learned potentials proposed the layer's packing. For this record DFT relaxed all but the 42 held atoms of the slab's 159 (W₈₄C₃₀H₄₅), in a periodic cell of 12.94 by 12.94 Å at 118° (1.48 nm²) that is 27.5 Å high. Those atoms and that height are the full layer's.", "dft": "Plane-wave PAW DFT, with a cutoff of 540 eV (around which the plane waves fade out), a 2×2 mesh of k-points shifted from Γ by 0.5 and 0.5 of a step, Gaussian smearing of 0.2 eV and a dipole correction. Each gas is one molecule in a box, at the same cutoff. Structures were converged on r²SCAN+rVV10's own forces, to 0.05 eV/Å, or at worst 0.1, unless a doubt says otherwise, by our optimiser, in which a learned potential only chooses the next point. Each energy is then a single point with a search for lower electronic states, magnetic ones included. The values in optB88-vdW and rev-vdW-DF2 are such single points on r²SCAN+rVV10's structures, and not those methods' own minima or saddles.", "search": "The structures were proposed by the potential PET-MAD (PET-MAD-S 1.6, learned from r²SCAN without spin), with D3(BJ) added. For binding, the whole precursor was dropped on the layer from up to 32 starts, and the lowest were briefly annealed with the layer. A reaction's own start counts as bound too, unless the potential's way in to it has a hump that would hinder it. A lower start behind such a hump is noted, or listed as a reaction if it binds by over 1.8 eV. Each search's energies count from the lowest, in DFT, of a few forms of the layer alone, among them any lower one that it had itself made. These reactions were searched, unless a note says otherwise: the sort that is fastest on the clean face and up to two others, at the roomiest places that the layer leaves, and the likeliest of a few sorts of attack on the inhibitor. For each, the precursor was lowered into the layer from up to 32 starts, held with its bonds half made, and annealed. The lowest structures were climbed to saddles, or scanned along those bonds. Where the top was low, the precursor was also drawn back out by stages, to look for a higher point on its way in. DFT then converged the best path's top and its products, but didn't follow the path between them. A saddle has a negative curvature in DFT along the reacting bonds, and may have soft unstable motions besides. Where none was reached, the top is a structure that springs held, without the springs' energy, which can lie above or below the true saddle. Where the way in has a top too, the values are for the one whose free energy at 500 K is estimated to be higher, and each rate takes whichever is higher by its own method and temperature. A second learned potential also annealed some of the best structures, and its structure is used where DFT found that clearly lower. A lower pose or path, or another reaction altogether, may exist.", "warnings": "The optimiser's points go through the program's interface for dynamics, which can warn of a trajectory's energy whenever the search jumps to an unrelated structure. A real change of electronic state at a given structure shows against its single point, and is then listed as a doubt.", "states": "All of these are r²SCAN+rVV10's, unless a key names another method. An atom's number is its place in the cell, and a bonded neighbour is any atom within about 1.3 times the sum of the covalent radii, which at a saddle can be a mere contact. Energies count from the surface before the step, with any arriving gas far away. Atoms' moments are Hirshfeld's. The dipole is the whole cell's, and is positive where its positive end is on top. The room above a site is the mean distance to the inhibitors' nearest heavy atom from points 1.5, 3 and 4.5 Å above it, each counted up to 6 Å. Positions are those of the precursor and the atoms that hold it, with the vacuum along +z.", "rates": "Rates are by transition-state theory, from each named method's energies on r²SCAN+rVV10's structures, with a value for each temperature. The spread is the range of the methods' logarithms. rev-vdW-DF2 and optB88-vdW are close kin, so their agreement shows little. Gases are ideal, with their translation, rigid rotation, symmetry number and spin. Vibrations from the clean face are r²SCAN+rVV10's harmonic ones for the same sort of state without the inhibitor, so they leave out any entropy that crowding takes. Estimated vibrations come from a rule of ours, which turns a gas's rigid motions into soft vibrations and is fitted to calculated ones, so their prefactors are only typical ones. On 919 calculated states, most of them outside that fit, it misses the free energy's thermal part by 12% on average (about 13-fold in a rate at 280 °C), and by far more with bulky ligands, so it's shifted to match a like calculated state where there is one. Every site is taken to cover 0.2 nm², to match the calculated one, to ignore its neighbours and to trap each molecule that strikes it while it's empty. Desorption follows from that by detailed balance. “At once” marks a constant over kT/h, about 10¹³ s⁻¹, where this theory fails and no spread is given. A reaction's rate is how fast an unreacted site is converted for good, if that were its only reaction. A product can fall back until its by-product leaves, or until a further step uses it up, which is assumed to take a second. Only the time that a site spends unreacted is counted, so a rate can exceed that step's. A reaction with no barrier, whose product lies below the bound molecule, is taken straight from the gas, with no wait as that molecule, so its rate is an upper limit. The rate includes the wait for a molecule, so it can't exceed the collisions, and methods that all reach that limit may still differ on the barrier. Tunnelling, other conformers and a weakly bound molecule's free gliding are left out, so the spread isn't the whole error. These are single steps on an ideal face, and not rates of growth. An unbonded top on the way in has a loose molecule's estimate, plus 0.14 eV at 500 K, which is the mean excess of six such tops' own vibrations on oxides."}, "known_errors": ["This method's transition states missed our check against measurements: r²SCAN+rVV10 put 18 of 19, mostly of small molecules on silicon and metals, lower against the gas than experiments do, and was off by 0.38 eV on average (76% of their mean size, or 3.7 decades in a rate at 250 °C), and rev-vdW-DF2 by 0.30 eV (59%). A second check judged r²SCAN+rVV10's mean errors by pass marks that we fixed beforehand. Its measurements are mostly of small molecules, and its desorptions mostly of weakly bound ones, near 200 K. The 55 free-energy barriers to desorption from metals were 22% off, mostly too high, which passes, but is no better than guessing one value for all (rev-vdW-DF2 was 30% off, mostly too low, and misses). Without Au and Ag r²SCAN+rVV10's error is 32%, which would miss. The 31 on bare oxides and graphite were 18% off, which passes (rev-vdW-DF2 was 29% off, and misses). The 20 prefactors of desorption were 1.5 decades off, mostly too high, which only just passes, but is no better than guessing one value for all. The 16 free-energy barriers to a first reaction on metals were 26% off, mostly too low, which misses (rev-vdW-DF2 was 26% off, mostly too low, and misses). The 14 free-energy barriers to a layer's decomposition on metals were 51% off, mostly too high, which misses, and is no better than guessing one value for all (rev-vdW-DF2 was 50% off, and misses). The worst was four times too high, in a perfect layer that left its fragments no free site, and 3 more layers gave no value. The 10 chances that a precursor reacts at a collision were 4.2 decades off, too high in 8, which misses, and is no better than guessing one value for all (rev-vdW-DF2 was 4.0 decades off, too high in 8, and misses). About half of those references are our estimates from the dose that saturates a face, whereas the calculation is for its best site. The 12 chances that H₂ or CH₄ reacts at a collision with a metal were 1.6 decades off, too high in 12, which passes (rev-vdW-DF2 was 1.0 decades off, too high in 10, and passes). The 43 full layers' densities were 27% off, which misses. On metals the outcome was right for 42 of 43 molecules that react on heating, and 18 of 27 that leave whole, which misses. Another 5 of its slowest cases hadn't ended. No rate was checked for a precursor of Mo, Ru or Hf, on a native oxide, or for any precursor on a layer.", "The layer is one packing in a small periodic cell, on an ideal slab, and a missing molecule repeats in every cell. A real layer has a range of gaps, and boundaries and dirt, and can spread aside to make room. A co-reactant can also change it, as by hydrolysing a silane's remaining ligands. So these numbers don't say whether a real film grows. No barrier in a layer has been checked against a measurement.", "Forty cases on layers were searched again, from another seed and with twice the effort. In r²SCAN+rVV10, 76 bound states moved by 0.06 eV on average (5% of the binding), and three were lower by 0.2 to 0.9 eV. 126 reactions' tops moved by 0.15 eV (13% of their mean distance from the gas's level): 12 were lower by 0.2 to 1.3 eV, and 14 higher by 0.2 to 1.0. So the fastest rate at 250 °C moved over a hundredfold on 17 of 75 faces. Both searches share their potentials and their rules for sites, and can miss the same path.", "Outside the rates, energies are electronic ones, extrapolated to no smearing, with no zero-point, thermal or entropy terms and no spin–orbit coupling. They hold for this slab and coverage, and the slab's size wasn't varied for this case.", "These are calculated steps on ideal slabs, and no forecast of whether or where a film grows, even where the methods agree. A rule that we built on such steps called 22 of 50 published cases of selective deposition rightly (44%), where always saying “no selectivity” gets 25."], "on_the_full_layer": {"the_layer_alone": {"room_above_the_roomiest_site_Å": 2.6, "work_function_eV": 3.53, "dipole_e_Å": 1.24}, "binding": {"value": {"quantity": "adsorption energy of the whole precursor, which is negative where it binds", "eV": {"r²SCAN+rVV10": -0.61, "optB88-vdW": -0.68, "rev-vdW-DF2": -0.51}, "agreement": "The slab's 3 methods with dispersion agree on the sign, and span 0.17 eV, or 28% of r²SCAN+rVV10's value."}, "held_by": "no bond or hydrogen bond, going by distances", "shortest_distances_Å": {"its Cl to an inhibitor's H": 2.88}, "height_of_its_Mo_above_the_undisturbed_layer's_highest_heavy_atom_Å": 2.3, "bader_charge_of_the_bound_molecule_e": -0.34}, "reactions": [{"sort": "scission of its Mo–Cl bond", "equation": "MoO₂Cl₂ → MoO₂Cl* + Cl*"}, {"sort": "scission of its Mo–O bond", "equation": "MoO₂Cl₂ → MoOCl₂* + O*"}], "not_searched": ["No attack on the inhibitor was searched, since none of the usual sorts suits it and this precursor."], "rates": {"celsius": [250, 400, 550], "gas_pressure_Pa": 10, "log10_collisions_with_a_site_per_second": [4.2, 4.2, 4.1], "the_whole_molecule": {"vibrations": "estimated", "entropy_of_adsorption_J_per_mol_K_at_400_C_and_1_bar": -163, "desorption": {"log10_prefactor_per_second_at_400_C": 16.4, "arrhenius_activation_energy_eV_at_400_C": {"r²SCAN+rVV10": 0.47, "optB88-vdW": 0.53}, "log10_rate_constant_per_second": {"r²SCAN+rVV10": [11.9, 12.9, "at once"], "rev-vdW-DF2": [12.9, "at once", "at once"], "optB88-vdW": [11.3, 12.5, 13.2], "spread": [1.6, null, null]}}, "log10_share_of_sites_taken_if_it_did_not_react": {"r²SCAN+rVV10": [-7.7, -8.8, -9.4], "rev-vdW-DF2": [-8.7, -9.5, -10.1], "optB88-vdW": [-7.1, -8.3, -9.1], "spread": [1.6, 1.2, 1.0]}}, "reactions": [{"equation": "MoO₂Cl₂ → MoO₂Cl* + Cl*"}, {"equation": "MoO₂Cl₂ → MoOCl₂* + O*"}]}}, "on_the_layer_with_one_molecule_missing": {"the_layer_alone": {"room_above_the_roomiest_site_Å": 3.5, "work_function_eV": 3.66, "dipole_e_Å": 1.14}, "binding": {"value": {"quantity": "adsorption energy of the whole precursor, which is negative where it binds", "eV": {"r²SCAN+rVV10": -4.78, "optB88-vdW": -4.31, "rev-vdW-DF2": -4.27}, "agreement": "The slab's 3 methods with dispersion agree on the sign, and span 0.51 eV, or 11% of r²SCAN+rVV10's value."}, "held_by": "bonding of its Mo to the face's W, bonding of its O to the face's W and bonding of its Cl to the face's W", "shortest_distances_Å": {"its Mo to the face's W": 2.57, "its O to the face's W": 1.95}, "height_of_its_Mo_above_the_undisturbed_layer's_highest_heavy_atom_Å": -2.0, "bader_charge_of_the_bound_molecule_e": -1.96}, "reactions": [{"sort": "scission of its Mo–Cl bond", "equation": "MoO₂Cl₂ → MoO₂Cl* + Cl*", "outcome": "DFT converged a saddle. On the way in between the inhibitors, the potential found no hump that lay above both its own top of the reaction and a level 1.1 eV under the gas.", "doubts": ["Some of these results are doubtful; see the notes after them."], "values": [{"quantity": "energy of the saddle, from the layer and the gas apart", "eV": {"r²SCAN+rVV10": -4.43, "optB88-vdW": -3.99, "rev-vdW-DF2": -3.94}, "agreement": "The slab's 3 methods with dispersion agree on the sign, and span 0.49 eV, or 11% of r²SCAN+rVV10's value."}, {"quantity": "barrier, from the bound precursor to the saddle", "eV": {"r²SCAN+rVV10": 0.36, "optB88-vdW": 0.32, "rev-vdW-DF2": 0.33}, "agreement": "The slab's 3 methods with dispersion span 0.04 eV, or 11% of r²SCAN+rVV10's value."}, {"quantity": "reaction energy with all the products on the surface, from the layer and the gas apart", "eV": {"r²SCAN+rVV10": -5.07, "optB88-vdW": -4.53, "rev-vdW-DF2": -4.53}, "agreement": "The slab's 3 methods with dispersion agree on the sign, and span 0.54 eV, or 11% of r²SCAN+rVV10's value."}], "states": [{"state": "the reaction's top", "energy_eV": -4.43, "lengths_Å": {"Mo145–Cl149": 2.46, "Mo145–W78": 2.77, "Cl149–W77": 3.16}, "height_of_its_Mo_above_the_undisturbed_layer's_highest_heavy_atom_Å": -2.0, "bonded_neighbours_Å": {"W77": "10 W at 2.65 to 3.16", "W78": "Cl149 2.51, 10 W at 2.70 to 3.19, Mo145 2.77", "Mo145": "O146 1.80, O147 2.06, Cl148 2.36, Cl149 2.46, W83 2.59, W78 2.77, W66 2.78, W67 3.41", "Cl149": "Mo145 2.46, W78 2.51"}, "bader_charges_e": {"W77": -0.01, "W78": 0.27, "Mo145": 1.44, "Cl149": -0.61}, "work_function_eV": 4.23, "dipole_e_Å": 0.67}, {"state": "the products on the surface", "energy_eV": -5.07, "lengths_Å": {"Mo145–Cl149": 3.38, "Mo145–W78": 2.89, "Cl149–W77": 2.43}, "height_of_its_Mo_above_the_undisturbed_layer's_highest_heavy_atom_Å": -2.1, "bonded_neighbours_Å": {"W77": "Cl149 2.43, 10 W at 2.64 to 3.17", "W78": "Cl149 2.53, 10 W at 2.69 to 3.17, Mo145 2.89", "Mo145": "O146 1.84, O147 2.07, Cl148 2.33, W83 2.53, W66 2.75, W78 2.89, W67 3.26", "Cl149": "W77 2.43, W78 2.53, W82 2.59"}, "bader_charges_e": {"W77": 0.13, "W78": 0.26, "Mo145": 1.21, "Cl149": -0.62}, "work_function_eV": 3.91, "dipole_e_Å": 0.93}], "notes_on_the_results": {"doubts": ["Its saddle wasn't followed down to the reactants and the products."]}}, {"sort": "the reaction of a pose as DFT relaxed it", "equation": "MoO₂Cl₂ → its products* (Mo–Cl parted)", "outcome": "A pose that the learned potential had reached from the gas, with springs keeping the precursor whole, reacted as DFT relaxed it. No barrier before that pose was searched for.", "values": [{"quantity": "reaction energy with all the products on the surface, from the layer and the gas apart", "eV": {"r²SCAN+rVV10": -5.07, "optB88-vdW": -4.53, "rev-vdW-DF2": -4.53}, "agreement": "The slab's 3 methods with dispersion agree on the sign, and span 0.54 eV, or 11% of r²SCAN+rVV10's value."}], "states": [{"state": "the products on the surface", "energy_eV": -5.07, "height_of_its_Mo_above_the_undisturbed_layer's_highest_heavy_atom_Å": -2.1, "bonded_neighbours_Å": {"Mo145": "O146 1.84, O147 2.07, Cl148 2.33, W83 2.53, W66 2.75, W78 2.89, W67 3.26"}, "bader_charges_e": {"Mo145": 1.21}, "work_function_eV": 3.91, "dipole_e_Å": 0.93}], "positions_Å": {"the products on the surface": "W66 -0.56 8.22 12.78; W67 -0.79 10.98 12.67; W77 -2.94 4.31 12.61; W78 -3.11 7.11 12.70; W82 -0.40 5.47 12.71; W83 -3.33 9.78 12.57; W84 -3.42 12.56 12.69; Mo145 -2.32 8.99 14.74; O146 -0.67 8.18 14.74; O147 -2.43 10.95 14.06; Cl148 -3.51 8.05 16.51; Cl149 -2.24 5.61 14.54"}}], "not_searched": ["No further reaction was searched, since in the learned potential the precursor reacts freely with the face itself."], "note_on_the_rates": "The bound precursor hardly leaves at these temperatures, so its metal is taken up however slowly it then reacts.", "rates": {"celsius": [250, 400, 550], "gas_pressure_Pa": 10, "log10_collisions_with_a_site_per_second": [4.2, 4.2, 4.1], "the_whole_molecule": {"vibrations": "estimated", "entropy_of_adsorption_J_per_mol_K_at_400_C_and_1_bar": -193, "desorption": {"log10_prefactor_per_second_at_400_C": 18.0, "arrhenius_activation_energy_eV_at_400_C": {"r²SCAN+rVV10": 4.65, "rev-vdW-DF2": 4.14, "optB88-vdW": 4.18}, "log10_rate_constant_per_second": {"r²SCAN+rVV10": [-26.9, -16.8, -10.5], "rev-vdW-DF2": [-21.9, -13.0, -7.4], "optB88-vdW": [-22.3, -13.3, -7.6], "spread": [5.0, 3.8, 3.1]}}, "log10_share_of_sites_taken_if_it_did_not_react": {"r²SCAN+rVV10": [0.0, 0.0, 0.0], "rev-vdW-DF2": [0.0, 0.0, 0.0], "optB88-vdW": [0.0, 0.0, 0.0], "spread": [0.0, 0.0, 0.0]}}, "reactions": [{"equation": "MoO₂Cl₂ → MoO₂Cl* + Cl*", "note": "By r²SCAN+rVV10 at 250 °C its product mostly falls back, so its rate rests on the assumed further step, and would be higher if that is quicker, as when its parts move apart on the metal or one of them desorbs.", "vibrations": "from the clean face and estimated", "over_its_transition_state_from_the_bound_molecule": {"log10_prefactor_per_second_at_400_C": 13.2, "log10_rate_constant_per_second": {"r²SCAN+rVV10": [9.2, 10.1, 10.7], "rev-vdW-DF2": [9.5, 10.3, 10.9], "optB88-vdW": [9.6, 10.4, 10.9], "spread": [0.4, 0.3, 0.2]}}, "log10_rate_per_site_per_second_if_it_were_the_only_reaction": {"r²SCAN+rVV10": [2.8, 2.2, 1.8], "rev-vdW-DF2": [2.5, 2.0, 1.6], "optB88-vdW": [2.2, 1.7, 1.4], "spread": [0.6, 0.5, 0.4]}}, {"equation": "MoO₂Cl₂ → its products* (Mo–Cl parted)", "note": "No barrier was found on the path to its product, so its rate is an upper limit.", "vibrations": "estimated", "log10_chance_that_a_colliding_molecule_reacts_before_it_leaves": {"r²SCAN+rVV10": [0.0, 0.0, 0.0], "rev-vdW-DF2": [0.0, 0.0, 0.0], "optB88-vdW": [0.0, 0.0, 0.0], "spread": [0.0, 0.0, 0.0]}, "log10_rate_per_site_per_second_if_it_were_the_only_reaction": {"r²SCAN+rVV10": [4.2, 4.2, 4.1], "rev-vdW-DF2": [4.2, 4.2, 4.1], "optB88-vdW": [4.2, 4.2, 4.1], "spread": [0.0, 0.0, 0.0]}}]}}, "run_times": ["annealing of the layer with the learned potential PET-MAD and D3(BJ), 2 runs (144 to 159 atoms): 554 to 580 s each on 16 vCPUs (AMD EPYC).", "search for the precursor's poses on the layer with the learned potential PET-MAD and D3(BJ), 2 runs (149 to 164 atoms): 665 to 667 s each on 16 vCPUs (AMD EPYC).", "search for the precursor's reaction in the layer with the learned potential PET-MAD and D3(BJ), 3 runs (149 to 164 atoms): 2,305 to 3,799 s each on 16 vCPUs (AMD EPYC, Intel Xeon).", "r²SCAN+rVV10 relaxation of a molecule in the DFT code, with the learned potential PET-MAD choosing the steps (5 atoms): 22 s on 8 vCPUs (AMD EPYC).", "r²SCAN+rVV10 single point of a molecule in the DFT code, with a search for lower electronic states (5 atoms): 33 s on 8 vCPUs (AMD EPYC).", "r²SCAN+rVV10 relaxation, with the learned potential PET-MAD choosing the steps, 11 runs (144 to 164 atoms): 57 to 545 s each on 16 vCPUs (AMD EPYC, Intel Xeon).", "anneals by molecular dynamics, and relaxations with a learned potential, and not DFT, 4 runs (149 to 164 atoms): 89 to 203 s each on one shared H100.", "r²SCAN+rVV10 single point, with a search for lower electronic states, 13 runs (144 to 164 atoms): 850 to 5,489 s each on 16 vCPUs (AMD EPYC, Intel Xeon).", "r²SCAN+rVV10 held relaxation, with the learned potential PET-MAD choosing the steps, 2 runs (164 atoms): 151 to 159 s each on 16 vCPUs (AMD EPYC).", "r²SCAN+rVV10 held relaxation, with the learned potential PET-MAD choosing the steps, 2 runs (164 atoms): 868 to 922 s each on 32 vCPUs (AMD EPYC, Intel Xeon).", "r²SCAN+rVV10 single point, with a search for lower electronic states, 4 runs (164 atoms): 392 to 498 s each on 32 vCPUs (AMD EPYC, Intel Xeon).", "r²SCAN+rVV10 relaxation, with the learned potential PET-MAD choosing the steps (164 atoms): 2,080 s on 32 vCPUs (Intel Xeon).", "r²SCAN+rVV10 search for a saddle in the DFT code, with the learned potential PET-MAD choosing the steps, 2 runs (149 to 164 atoms): 1,242 to 3,357 s each on 16 vCPUs (AMD EPYC, Intel Xeon).", "r²SCAN+rVV10 search for a saddle in the DFT code, with the learned potential PET-MAD choosing the steps (164 atoms): 7,203 s on 32 vCPUs (Intel Xeon).", "rev-vdW-DF2 single point, with a search for lower electronic states, 8 runs (144 to 164 atoms): 410 to 2,137 s each on 16 vCPUs (AMD EPYC, Intel Xeon).", "optB88-vdW single point, with a search for lower electronic states, 8 runs (144 to 164 atoms): 415 to 991 s each on 16 vCPUs (AMD EPYC, Intel Xeon).", "rev-vdW-DF2 single point of a molecule in the DFT code, with a search for lower electronic states (5 atoms): 16 s on 8 vCPUs (AMD EPYC).", "optB88-vdW single point of a molecule in the DFT code, with a search for lower electronic states (5 atoms): 15 s on 8 vCPUs (AMD EPYC).", "rev-vdW-DF2 single point, with a search for lower electronic states, 5 runs (164 atoms): 368 to 1,845 s each on 32 vCPUs (AMD EPYC, Intel Xeon).", "optB88-vdW single point, with a search for lower electronic states, 5 runs (164 atoms): 222 to 1,120 s each on 32 vCPUs (AMD EPYC, Intel Xeon)."]}